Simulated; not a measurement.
{"formula": "Pu(IO3)4", "space_group": "P4_2/n", "property": "refractive index and optical absorption", "method": {"name": "r²SCAN+rVV10 by independent particles, moved to HSE06's gap, without excitons, local fields, phonons or spin–orbit coupling", "program": "dft", "known_error": "We have no test on magnets, and in our tests on 54 other crystals with direct gaps over 1.2 eV, it missed the refractive index measured below the gap by 3% on average."}, "notes": ["Spin–orbit coupling, which is left out, splits a partly filled f shell, and may change the gap and this spectrum markedly.", "The onsets share the error of HSE06's gap. We have no test on such magnets, and in our tests on four magnetic dioxides of actinides HSE06 missed the measured gap by 0.3 eV on average.", "The remaining notes are on the crystal's structure and ground state.", "A partly filled 5f shell has several states in r²SCAN, and a calculation can end in one that is up to 0.1 eV per atom above the lowest, with another gap and another ranking of the magnetic orders.", "r²SCAN puts the filled 5f levels of plutonium too high and the empty ones too low, so the real gap may be much wider than r²SCAN's, as it was by 1.5 to 2 eV in our tests of three dioxides.", "r²SCAN+rVV10 can choose the wrong magnetic order, or give one to a crystal that really has none."], "caution": "The crystal's structure or ground state is in some doubt; see the notes after the results.", "values": {"refractive_index_at_long_wavelengths": 2.05, "electronic_permittivity": 4.19, "refractive_index_at_589_nm": 2.1, "refractive_index_at_589_nm_by_polarisation": {"across c": 2.07, "along c": 2.16}, "birefringence_at_long_wavelengths": 0.081, "birefringence_at_589_nm": 0.092, "abbe_number": 28, "onset_of_direct_absorption_at_1_per_μm_eV": 3.56, "onset_above_band_gap_eV": 0.3, "onset_of_direct_absorption_at_10_per_μm_eV": 5.22, "direct_absorption_at_589_nm_per_μm": 0, "efficiency_of_an_ideal_solar_cell_0.5_μm_thick_by_direct_absorption_percent": 0.8}, "structure": {"origin_choice": 2, "cell": {"a": 9.728, "c": 5.311}, "sites": [["Pu", "2a", 0.25, 0.25, 0.25], ["I", "8g", 0.0285, 0.7494, 0.2206], ["O", "8g", 0.0581, 0.3353, 0.0415], ["O", "8g", 0.0918, 0.3266, 0.5503], ["O", "8g", 0.1256, 0.8355, 0.7536]], "relaxed_in": "r²SCAN+rVV10", "starting_structure": "a measured one from the Crystallography Open Database"}, "ground_state": {"method": "r²SCAN+rVV10", "program": "dft", "energy_above_hull_meV_per_atom": 0, "magnetic_order": "ferromagnetic", "kind_of_order_is_decided_in_this_method": false}, "notes_on_the_results": {"notes": ["Every transition is moved up by 1.83 eV, which makes the least direct gap 3.30 eV, as in HSE06. The band gap in HSE06 is 3.26 eV, and without phonons nothing is absorbed between the two.", "The transition across r²SCAN+rVV10's least direct gap, at Γ, is forbidden or nearly so: its Kane energy 2|p|²/m is under 0.01 eV. The first transition at that point whose mean Kane energy is 1 eV or more lies 2.56 eV higher.", "The polarisations' onsets lie close together: their spread, from where one reaches 1 per μm to where all do, is 0.03 eV.", "Up to 10 eV, the mean ε₂, smoothed by 0.1 eV, has a peak of 5.6 at 8.0 eV.", "The shift exceeds the gap that it corrects, so the strength of the absorption near the edge is uncertain. Where that absorption is strong, the index is uncertain too, even at long wavelengths. In a magnet one shift for all transitions is crude, and those within an ion's own shell, which colour many such crystals, are missing. Local fields would lower the index and the absorption most for light polarised perpendicular to its chains. With Pu, spin–orbit coupling could lower the edge by anything from almost nothing to about 1.2 eV, and no value from this spectrum is corrected for that. If p, d or f levels of Pu and I form a band edge, spin–orbit coupling mixes them, which can brighten a weak or forbidden transition, though not one that parity forbids. r²SCAN+rVV10 misplaces the f levels of Pu, so the transitions from or to them are unreliable.", "The remaining notes are on the crystal's structure and ground state.", "The ground state's moments on plutonium are the spins alone, without the orbital moments that spin–orbit coupling brings. The real moments on plutonium, and their order, may be quite different, or they may vanish.", "The magnetic order is undecided, since the lowest states are too close to rank with confidence."]}, "run_times": {"this_property": ["HSE06 single point (34 atoms, 16 k-points, spin-polarised): 5.3 min on 16 vCPUs (AMD EPYC).", "HSE06 single point (34 atoms, 16 k-points, spin-polarised): 3.8 min on 32 vCPUs (AMD EPYC).", "PBEsol+U single point, 2 runs (34 atoms, 8 k-points, spin-polarised): 24 to 56 s each on 4 vCPUs (AMD EPYC).", "PBEsol+U search for the lowest filling of the orbitals (34 atoms, 8 k-points, spin-polarised, light settings): 3.7 min on 4 vCPUs (AMD EPYC).", "r²SCAN+rVV10 single point with independent-particle optics, 2 runs (34 atoms, 90 k-points, spin-polarised): 89 s (1 k-point for the optics, 68 empty bands) and 20 min (130 empty bands, k·p interpolation between the k-points) on 16 vCPUs (AMD EPYC).", "Together these used 9.6 vCPU-hours."]}}